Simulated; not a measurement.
{"material": "Ru on AlSb(001)", "family": "semiconductors under one contact", "design": {"semiconductor": "AlSb", "face": "(001)", "contact": "Ru"}, "name": "Ru on AlSb(001)", "semiconductor": "AlSb", "semiconductor_face": "(001)", "contact": "Ru", "contact_structure": "hcp", "contact_space_group": "P6_3/mmc", "spin": "none, so any magnetic order is left out", "terminating_element": null, "segregated_element": null, "method": "Periodic cells of alternating semiconductor and contact, each with two interfaces and its own orientation of the contact, which takes the strain. The learned potential PET-MAD chose each cell's endings and arrangement. Our DFT code then relaxed all but the semiconductor's middle in r²SCAN (PAW, 480 eV). A barrier joins r²SCAN's Fermi level to the bulk's HSE06 band edges through the electrostatic potential in that middle, with spin–orbit coupling in the valence edge. It and the interface energy are means of the cell's two interfaces. The interface energy is against the bulk semiconductor and the strained contact, whose strain energy is the learned potential's, at the chemical potentials given, which are in the middle of any range that is left free, and against the pure element for any added atoms. That with no reservoir has each cell at the potentials that favour it least, of those that the two crystals allow. A relaxation has settled once its forces are under 0.12 eV/Å and the next step promises under 0.03 eV, or once they are under 0.35 eV/Å and two steps have gained under 0.03 eV.", "check_against_measurements": {"summary": "The calculated electron barriers were compared with 84 published values, for cleanly laid metals and a few silicides on 16 semiconductors, and their difference between two semiconductors under one contact was 0.42 eV off (root mean square), or 0.38 eV without two partly finished cases. Diamond, SiC, GaN and ZnO were then set aside, as their barriers had been 0.6 to 1.2 eV off in separate checks of changing the contact, and on the other eleven it was 0.30 eV off, against 0.58 eV for predicting none, with barriers that were 0.16 eV too low on average, and nearly 0.4 eV on ZnS, ZnTe and CdTe. The difference between two contacts on one III–V crystal was worse than predicting none, and so was that between two nitrides or other such compounds on Si or Ge. On Ge, counting a later comparison, six of the seven contacts that were calculated under 0.35 eV measure 0.49 to 0.60. The ordered alloys, InAs, GaSb, AlSb, AlP, BP, BAs, BeTe, CdSe, the polar faces of CdS, compound contacts on any of these but Si and Ge, hole barriers, interface energies and the effect of changing the face are unchecked.", "properties": {"electron barrier": {"bar": "missed, with an error in a change of 0.42 eV, against a bar of 0.40 and 1.50 for predicting no change, once two partly finished cases are counted", "least_change_taken_as_resolved": "0.45 eV"}}, "failed": {"a barrier's change between two contacts on one III–V crystal": "an error in a change of 0.22 eV, against a bar of 0.40 and 0.17 for predicting no change", "a barrier's change between two nitrides or other such compounds on Si or Ge": "an error in a change of 0.36 eV, against a bar of 0.40 and 0.26 for predicting no change"}}, "notes": ["every interface is clean and at 0 K; the search lets the outer 3 to 4 Å of each crystal mix, which for a reactive metal can take up most or all of the contact, as that may be only 11 Å thick", "the search is short and can miss the lowest arrangement, and the barriers have no image lowering or band bending", "the k-mesh is shifted to leave out the zone's centre, so states at a band's very edge aren't sampled; a negative barrier means that the Fermi level lies in the band, and its size is rough", "VASP supplied the band edges' small steps from the k-mesh to the true extrema, and the spin–orbit shift"], "caution": "Some of these results are doubtful; see the notes after them.", "electron_barrier_eV": 0.91, "hole_barrier_eV": 0.66, "hse06_band_gap_eV": 1.57, "interface_energy_J_per_m2": 1.15, "interface_energy_with_no_reservoir_J_per_m2": 1.21, "values_are": "means over the cells", "cells_without_a_result": 0, "barrier_standard_error_eV": 0.08, "barrier_standard_error_is": "from the 0.14 eV by which such a contact's cells usually scatter", "chemical_potentials_against_the_elements_eV": {"Al": -0.27, "Sb": -0.27, "Ru": 0.0}, "cells": [{"contact_face": "(0001)", "contact_strains_percent": [2.2, -1.6], "area_angstrom2": 95.5, "formula": "Al39Ru114Sb35", "electron_barrier_eV": 0.89, "hole_barrier_eV": 0.68, "interface_energy_J_per_m2": 1.05, "depth_of_the_deepest_atom_whose_bonding_differs_from_the_bulks_angstrom": 4.7, "k_mesh": [4, 4, 1], "largest_force_eV_per_angstrom": 0.08, "relaxation_settled": true, "thickest_mixed_layer_angstrom": 0.2, "contact_atoms": 114, "contact_atoms_over_3.6_angstrom_from_the_semiconductors": 73, "structure_from_the_learned_potential": {"lattice_angstrom": [[4.37, 8.74, 0.0], [-8.74, 4.37, 0.0], [-3.208, 3.962, 38.227]], "species": ["Ru", "Ru", "Ru", "Ru", "Ru", "Ru", "Ru", "Ru", "Ru", "Ru", "Ru", "Ru", "Ru", "Ru", "Ru", "Ru", "Ru", "Ru", "Ru", "Ru", "Ru", "Ru", "Ru", "Ru", "Ru", "Ru", "Al", "Ru", "Al", "Ru", "Al", "Al", "Sb", "Sb", "Sb", "Sb", "Sb", "Al", "Al", "Al", "Al", "Al", "Sb", "Sb", "Sb", "Sb", "Sb", "Al", "Al", "Al", "Al", "Al", "Sb", "Sb", "Sb", "Sb", "Sb", "Al", "Al", "Al", "Al", "Al", "Sb", "Sb", "Sb", "Sb", "Sb", "Al", "Al", "Al", "Al", "Al", "Sb", "Sb", "Sb", "Sb", "Sb", "Al", "Al", "Al", "Al", "Al", "Sb", "Sb", "Sb", "Sb", "Sb", "Al", "Al", "Al", "Al", "Al", "Sb", "Sb", "Sb", "Sb", "Sb", "Al", "Ru", "Al", "Al", "Ru", "Al", "Ru", "Al", "Ru", "Ru", "Ru", "Ru", "Ru", "Ru", "Ru", "Ru", "Ru", "Ru", "Ru", "Ru", "Ru", "Ru", "Ru", "Ru", "Ru", "Ru", "Ru", "Ru", "Ru", "Ru", "Ru", "Ru", "Ru", "Ru", "Ru", "Ru", "Ru", "Ru", "Ru", "Ru", "Ru", "Ru", "Ru", "Ru", "Ru", "Ru", "Ru", "Ru", "Ru", "Ru", "Ru", "Ru", "Ru", "Ru", "Ru", "Ru", "Ru", "Ru", "Ru", "Ru", "Ru", "Ru", "Ru", "Ru", "Ru", "Ru", "Ru", "Ru", "Ru", "Ru", "Ru", "Ru", "Ru", "Ru", "Ru", "Ru", "Ru", "Ru", "Ru", "Ru", "Ru", "Ru", "Ru", "Ru", "Ru", "Ru", "Ru", "Ru", "Ru", "Ru", "Ru"], "cartesian_positions_angstrom": [[-5.424, 4.643, -14.617], [-4.839, 7.295, -14.589], [-1.638, 10.804, -14.586], [-4.281, 9.898, -14.58], [-3.686, 12.521, -14.587], [-7.422, 6.389, -14.59], [-2.785, 5.553, -14.574], [-1.366, 1.148, -14.579], [-0.768, 3.803, -14.572], [0.411, 9.029, -14.555], [1.844, 4.658, -14.555], [2.452, 7.282, -14.543], [-3.403, 2.91, -14.538], [-0.222, 6.409, -14.498], [-2.24, 8.148, -14.48], [-0.245, 2.285, -12.562], [0.336, 4.918, -12.493], [-1.115, 9.377, -12.49], [-6.911, 4.855, -12.484], [-5.859, 10.157, -12.479], [3.512, 8.401, -12.481], [0.898, 7.552, -12.468], [-2.316, 4.018, -12.468], [-4.927, 3.184, -12.464], [-6.369, 7.528, -12.467], [1.501, 10.162, -12.459], [-4.328, 5.841, -12.459], [-3.779, 8.467, -12.425], [-3.243, 11.014, -12.384], [-1.714, 6.694, -12.273], [-7.569, 6.396, -10.548], [-1.522, 2.491, -10.488], [-2.125, 8.493, -10.223], [2.011, 8.657, -10.136], [-6.446, 8.928, -10.147], [-2.211, 5.087, -10.034], [-6.517, 3.946, -9.976], [0.024, 4.352, -8.617], [4.293, 8.704, -8.558], [-4.298, 8.739, -8.548], [-4.362, 4.456, -8.481], [-0.071, 8.682, -8.455], [-4.35, 2.196, -6.988], [-4.387, 6.609, -6.93], [-4.372, 10.908, -6.965], [-0.003, 2.177, -6.982], [0.005, 6.497, -6.942], [2.185, 6.555, -5.408], [-2.185, 2.185, -5.408], [-2.185, 6.555, -5.408], [-2.185, 10.925, -5.408], [-6.555, 6.555, -5.408], [2.185, 8.74, -3.863], [-2.185, 4.37, -3.863], [-2.185, 8.74, -3.863], [-6.555, 4.37, -3.863], [2.185, 4.37, -3.863], [-4.37, 8.74, -2.318], [0.0, 0.0, -2.318], [0.0, 4.37, -2.318], [0.0, 8.74, -2.318], [-4.37, 4.37, -2.318], [-4.37, 10.925, -0.772], [0.0, 2.185, -0.772], [0.0, 6.555, -0.772], [-4.37, 2.185, -0.772], [-4.37, 6.555, -0.772], [-2.185, 6.555, 0.772], [-2.185, 10.925, 0.772], [-6.555, 6.555, 0.772], [2.185, 6.555, 0.772], [-2.185, 2.185, 0.772], [-2.185, 8.74, 2.318], [-6.555, 4.37, 2.318], [2.185, 4.37, 2.318], [2.185, 8.74, 2.318], [-2.185, 4.37, 2.318], [0.0, 4.37, 3.863], [0.0, 8.74, 3.863], [-4.37, 4.37, 3.863], [-4.37, 8.74, 3.863], [-4.37, 13.11, 3.863], [0.0, 6.555, 5.408], [-4.37, 2.185, 5.408], [-4.37, 6.555, 5.408], [-4.37, 10.925, 5.408], [0.0, 2.185, 5.408], [-6.547, 6.531, 6.944], [2.125, 6.522, 6.912], [-2.144, 2.195, 6.977], [-2.196, 6.552, 7.021], [-2.18, 10.904, 6.974], [-6.389, 4.381, 8.459], [2.144, 8.712, 8.522], [1.798, 4.274, 8.574], [-2.517, 8.748, 8.632], [-1.764, 4.366, 8.633], [-4.851, 10.677, 8.961], [0.082, 4.214, 10.639], [-4.468, 5.178, 10.736], [-0.831, 11.243, 10.842], [3.31, 7.874, 10.838], [-0.455, 1.685, 10.839], [-1.959, 6.028, 10.837], [0.65, 6.807, 10.841], [-6.504, 6.866, 10.852], [1.184, 9.486, 10.865], [-2.636, 3.289, 10.866], [-3.964, 7.776, 10.881], [-7.198, 4.27, 10.897], [-6.001, 9.502, 10.895], [-3.387, 10.35, 10.911], [-1.282, 8.659, 10.922], [-1.45, 4.512, 12.891], [-4.945, 10.683, 12.957], [0.618, 2.801, 12.954], [-5.518, 7.999, 12.96], [-6.115, 5.394, 12.986], [-2.888, 8.895, 12.988], [1.157, 5.384, 12.976], [-3.473, 6.279, 12.984], [1.769, 8.034, 13.003], [-0.872, 7.134, 13.005], [-4.082, 3.655, 13.018], [-2.329, 11.533, 13.027], [-2.06, 1.89, 13.022], [0.002, 0.163, 13.026], [-0.272, 9.771, 13.058], [-3.976, 7.752, 15.121], [-4.564, 5.138, 15.109], [-0.781, 11.255, 15.125], [-1.359, 8.618, 15.137], [-6.017, 9.5, 15.105], [-6.604, 6.876, 15.12], [-7.19, 4.259, 15.142], [-3.404, 10.37, 15.129], [0.687, 6.867, 15.093], [0.09, 4.252, 15.102], [-0.477, 1.652, 15.096], [3.306, 7.752, 15.136], [-1.939, 5.988, 15.119], [-2.526, 3.389, 15.116], [1.268, 9.491, 15.142], [-2.905, 8.899, 17.257], [-3.484, 6.278, 17.254], [-4.071, 3.658, 17.259], [-0.284, 9.773, 17.265], [-4.947, 10.645, 17.255], [-5.524, 8.025, 17.245], [-6.108, 5.403, 17.254], [-2.326, 11.521, 17.264], [1.757, 8.019, 17.261], [1.176, 5.399, 17.248], [0.592, 2.782, 17.252], [0.006, 0.164, 17.262], [-0.861, 7.145, 17.254], [-1.445, 4.526, 17.241], [-2.029, 1.908, 17.253], [-3.978, 7.752, 19.392], [-4.56, 5.132, 19.386], [-0.778, 11.248, 19.395], [-1.359, 8.624, 19.388], [-6.015, 9.5, 19.386], [-6.597, 6.88, 19.384], [-7.186, 4.255, 19.398], [-3.399, 10.374, 19.396], [0.687, 6.873, 19.385], [0.104, 4.256, 19.38], [-0.485, 1.631, 19.386], [3.306, 7.752, 19.398], [-1.938, 6.002, 19.384], [-2.522, 3.376, 19.38], [1.265, 9.498, 19.387], [-2.902, 8.907, 21.521], [-3.483, 6.275, 21.518], [-4.066, 3.653, 21.506], [-0.286, 9.772, 21.519], [-4.94, 10.656, 21.532], [-5.527, 8.025, 21.52], [-6.108, 5.404, 21.516], [-2.328, 11.512, 21.531], [1.768, 8.024, 21.517], [1.188, 5.401, 21.537], [0.598, 2.772, 21.498], [0.007, 0.151, 21.537], [-0.859, 7.15, 21.511], [-1.446, 4.522, 21.497], [-2.033, 1.898, 21.536]]}, "structure_relaxed_in_r2scan": {"lattice_angstrom": [[4.37, 8.74, 0.0], [-8.74, 4.37, 0.0], [-3.21, 3.975, 38.203]], "species": ["Ru", "Ru", "Ru", "Ru", "Ru", "Ru", "Ru", "Ru", "Ru", "Ru", "Ru", "Ru", "Ru", "Ru", "Ru", "Ru", "Ru", "Ru", "Ru", "Ru", "Ru", "Ru", "Ru", "Ru", "Ru", "Ru", "Al", "Ru", "Al", "Ru", "Al", "Al", "Sb", "Sb", "Sb", "Sb", "Sb", "Al", "Al", "Al", "Al", "Al", "Sb", "Sb", "Sb", "Sb", "Sb", "Al", "Al", "Al", "Al", "Al", "Sb", "Sb", "Sb", "Sb", "Sb", "Al", "Al", "Al", "Al", "Al", "Sb", "Sb", "Sb", "Sb", "Sb", "Al", "Al", "Al", "Al", "Al", "Sb", "Sb", "Sb", "Sb", "Sb", "Al", "Al", "Al", "Al", "Al", "Sb", "Sb", "Sb", "Sb", "Sb", "Al", "Al", "Al", "Al", "Al", "Sb", "Sb", "Sb", "Sb", "Sb", "Al", "Ru", "Al", "Al", "Ru", "Al", "Ru", "Al", "Ru", "Ru", "Ru", "Ru", "Ru", "Ru", "Ru", "Ru", "Ru", "Ru", "Ru", "Ru", "Ru", "Ru", "Ru", "Ru", "Ru", "Ru", "Ru", "Ru", "Ru", "Ru", "Ru", "Ru", "Ru", "Ru", "Ru", "Ru", "Ru", "Ru", "Ru", "Ru", "Ru", "Ru", "Ru", "Ru", "Ru", "Ru", "Ru", "Ru", "Ru", "Ru", "Ru", "Ru", "Ru", "Ru", "Ru", "Ru", "Ru", "Ru", "Ru", "Ru", "Ru", "Ru", "Ru", "Ru", "Ru", "Ru", "Ru", "Ru", "Ru", "Ru", "Ru", "Ru", "Ru", "Ru", "Ru", "Ru", "Ru", "Ru", "Ru", "Ru", "Ru", "Ru", "Ru", "Ru", "Ru", "Ru", "Ru", "Ru", "Ru", "Ru", "Ru"], "cartesian_positions_angstrom": [[-5.41, 4.638, -14.617], [-4.82, 7.278, -14.601], [-1.634, 10.807, -14.603], [-4.263, 9.88, -14.594], [-3.678, 12.501, -14.602], [-7.441, 6.371, -14.575], [-2.784, 5.549, -14.585], [-1.342, 1.139, -14.569], [-0.75, 3.8, -14.562], [0.41, 9.013, -14.55], [1.84, 4.643, -14.552], [2.445, 7.282, -14.543], [-3.41, 2.901, -14.53], [-0.204, 6.399, -14.512], [-2.223, 8.14, -14.487], [-0.271, 2.295, -12.551], [0.346, 4.919, -12.485], [-1.148, 9.37, -12.5], [-6.911, 4.844, -12.473], [-5.874, 10.138, -12.493], [3.53, 8.401, -12.495], [0.898, 7.559, -12.478], [-2.338, 4.023, -12.467], [-4.944, 3.196, -12.467], [-6.38, 7.539, -12.475], [1.519, 10.161, -12.466], [-4.318, 5.859, -12.46], [-3.774, 8.445, -12.463], [-3.252, 10.994, -12.415], [-1.696, 6.729, -12.268], [-7.573, 6.371, -10.545], [-1.556, 2.511, -10.485], [-2.13, 8.535, -10.213], [2.009, 8.621, -10.172], [-6.469, 8.932, -10.145], [-2.192, 5.124, -10.025], [-6.517, 3.87, -9.976], [0.011, 4.325, -8.611], [4.3, 8.721, -8.58], [-4.314, 8.746, -8.55], [-4.368, 4.483, -8.503], [-0.066, 8.694, -8.45], [-4.349, 2.218, -6.991], [-4.384, 6.614, -6.923], [-4.377, 10.928, -6.969], [-0.001, 2.168, -6.958], [0.006, 6.49, -6.944], [2.185, 6.555, -5.408], [-2.185, 2.185, -5.408], [-2.185, 6.555, -5.408], [-2.185, 10.925, -5.408], [-6.555, 6.555, -5.408], [2.185, 8.74, -3.863], [-2.185, 4.37, -3.863], [-2.185, 8.74, -3.863], [-6.555, 4.37, -3.863], [2.185, 4.37, -3.863], [-4.37, 8.74, -2.318], [0.0, 0.0, -2.318], [0.0, 4.37, -2.318], [0.0, 8.74, -2.318], [-4.37, 4.37, -2.318], [-4.37, 10.925, -0.772], [0.0, 2.185, -0.772], [0.0, 6.555, -0.772], [-4.37, 2.185, -0.772], [-4.37, 6.555, -0.772], [-2.185, 6.555, 0.772], [-2.185, 10.925, 0.772], [-6.555, 6.555, 0.772], [2.185, 6.555, 0.772], [-2.185, 2.185, 0.772], [-2.185, 8.74, 2.318], [-6.555, 4.37, 2.318], [2.185, 4.37, 2.318], [2.185, 8.74, 2.318], [-2.185, 4.37, 2.318], [0.0, 4.37, 3.863], [0.0, 8.74, 3.863], [-4.37, 4.37, 3.863], [-4.37, 8.74, 3.863], [-4.37, 13.11, 3.863], [0.0, 6.555, 5.408], [-4.37, 2.185, 5.408], [-4.37, 6.555, 5.408], [-4.37, 10.925, 5.408], [0.0, 2.185, 5.408], [-6.549, 6.499, 6.952], [2.114, 6.522, 6.923], [-2.139, 2.196, 6.979], [-2.201, 6.534, 7.023], [-2.182, 10.871, 6.991], [-6.309, 4.34, 8.447], [2.125, 8.726, 8.517], [1.788, 4.262, 8.603], [-2.543, 8.708, 8.624], [-1.8, 4.359, 8.645], [-4.856, 10.679, 8.97], [0.056, 4.212, 10.664], [-4.432, 5.202, 10.781], [-0.823, 11.246, 10.863], [3.302, 7.881, 10.847], [-0.454, 1.694, 10.852], [-1.915, 6.022, 10.874], [0.65, 6.791, 10.845], [-6.536, 6.857, 10.886], [1.198, 9.447, 10.891], [-2.631, 3.303, 10.888], [-3.953, 7.808, 10.883], [-7.171, 4.308, 10.905], [-5.985, 9.491, 10.923], [-3.399, 10.369, 10.918], [-1.289, 8.665, 10.927], [-1.456, 4.51, 12.89], [-4.935, 10.683, 12.977], [0.62, 2.8, 12.986], [-5.514, 8.0, 12.967], [-6.098, 5.394, 13.003], [-2.888, 8.905, 12.977], [1.154, 5.401, 13.0], [-3.456, 6.283, 13.001], [1.78, 8.033, 13.019], [-0.853, 7.125, 13.015], [-4.071, 3.662, 13.047], [-2.317, 11.533, 13.026], [-2.051, 1.892, 13.036], [0.01, 0.18, 13.045], [-0.262, 9.773, 13.065], [-3.972, 7.762, 15.108], [-4.554, 5.15, 15.112], [-0.778, 11.252, 15.121], [-1.354, 8.624, 15.129], [-5.998, 9.504, 15.085], [-6.589, 6.879, 15.128], [-7.175, 4.264, 15.144], [-3.4, 10.373, 15.102], [0.686, 6.873, 15.092], [0.088, 4.258, 15.106], [-0.47, 1.648, 15.096], [3.314, 7.745, 15.13], [-1.922, 5.993, 15.123], [-2.506, 3.394, 15.122], [1.282, 9.503, 15.154], [-2.9, 8.907, 17.241], [-3.482, 6.283, 17.262], [-4.058, 3.659, 17.255], [-0.284, 9.771, 17.246], [-4.945, 10.649, 17.249], [-5.517, 8.031, 17.232], [-6.105, 5.409, 17.241], [-2.322, 11.525, 17.245], [1.769, 8.023, 17.239], [1.186, 5.401, 17.269], [0.597, 2.79, 17.248], [0.01, 0.159, 17.268], [-0.86, 7.147, 17.246], [-1.44, 4.534, 17.214], [-2.023, 1.914, 17.262], [-3.98, 7.759, 19.39], [-4.565, 5.137, 19.367], [-0.777, 11.25, 19.377], [-1.359, 8.632, 19.375], [-6.005, 9.507, 19.378], [-6.589, 6.887, 19.389], [-7.175, 4.262, 19.397], [-3.393, 10.388, 19.383], [0.681, 6.884, 19.359], [0.099, 4.266, 19.382], [-0.478, 1.64, 19.364], [3.309, 7.758, 19.41], [-1.932, 6.009, 19.396], [-2.516, 3.39, 19.378], [1.268, 9.51, 19.382], [-2.892, 8.922, 21.518], [-3.476, 6.277, 21.536], [-4.07, 3.652, 21.502], [-0.287, 9.778, 21.522], [-4.938, 10.658, 21.533], [-5.526, 8.019, 21.519], [-6.112, 5.416, 21.537], [-2.325, 11.509, 21.532], [1.767, 8.028, 21.482], [1.189, 5.411, 21.53], [0.609, 2.783, 21.486], [0.008, 0.152, 21.536], [-0.868, 7.147, 21.513], [-1.442, 4.536, 21.486], [-2.027, 1.904, 21.522]]}}, {"contact_face": "(10-10)", "contact_strains_percent": [2.5, -3.0], "area_angstrom2": 114.6, "formula": "Al49Ru112Sb46", "electron_barrier_eV": 0.96, "hole_barrier_eV": 0.61, "interface_energy_J_per_m2": 1.18, "rough_electron_barriers_at_the_semiconductors_upper_and_lower_faces_from_the_field_in_its_middle_eV": [0.86, 1.06], "k_mesh": [4, 2, 1], "largest_force_eV_per_angstrom": 0.086, "relaxation_settled": true, "thickest_mixed_layer_angstrom": 1.0, "contact_atoms": 112, "contact_atoms_over_3.6_angstrom_from_the_semiconductors": 63, "structure_from_the_learned_potential": {"lattice_angstrom": [[8.74, 0.0, 0.0], [0.0, 13.11, 0.0], [-2.033, -5.039, 36.469]], "species": ["Ru", "Ru", "Ru", "Ru", "Ru", "Ru", "Ru", "Ru", "Ru", "Ru", "Ru", "Ru", "Ru", "Ru", "Ru", "Ru", "Ru", "Ru", "Ru", "Ru", "Ru", "Al", "Ru", "Ru", "Ru", "Ru", "Ru", "Ru", "Ru", "Ru", "Ru", "Ru", "Ru", "Al", "Ru", "Ru", "Ru", "Al", "Al", "Al", "Al", "Al", "Sb", "Sb", "Sb", "Sb", "Sb", "Sb", "Al", "Al", "Al", "Al", "Al", "Al", "Sb", "Sb", "Sb", "Sb", "Sb", "Sb", "Al", "Al", "Al", "Al", "Al", "Al", "Sb", "Sb", "Sb", "Sb", "Sb", "Sb", "Al", "Al", "Al", "Al", "Al", "Al", "Sb", "Sb", "Sb", "Sb", "Sb", "Sb", "Al", "Al", "Al", "Al", "Al", "Al", "Sb", "Sb", "Sb", "Sb", "Sb", "Sb", "Al", "Al", "Al", "Al", "Al", "Al", "Sb", "Sb", "Sb", "Sb", "Sb", "Sb", "Al", "Al", "Al", "Al", "Al", "Al", "Sb", "Sb", "Sb", "Sb", "Sb", "Sb", "Sb", "Sb", "Sb", "Al", "Al", "Al", "Al", "Sb", "Ru", "Ru", "Ru", "Ru", "Ru", "Ru", "Ru", "Ru", "Ru", "Ru", "Al", "Ru", "Ru", "Ru", "Ru", "Ru", "Al", "Ru", "Ru", "Ru", "Ru", "Ru", "Ru", "Ru", "Ru", "Ru", "Ru", "Ru", "Ru", "Ru", "Ru", "Ru", "Ru", "Ru", "Ru", "Ru", "Ru", "Ru", "Ru", "Ru", "Ru", "Ru", "Ru", "Ru", "Ru", "Ru", "Ru", "Ru", "Ru", "Ru", "Ru", "Ru", "Ru", "Ru", "Ru", "Ru", "Ru", "Ru", "Ru", "Ru", "Ru", "Ru", "Ru", "Ru", "Ru", "Ru", "Ru", "Ru", "Ru", "Ru", "Ru", "Ru", "Ru", "Ru", "Ru", "Ru", "Ru", "Ru", "Ru"], "cartesian_positions_angstrom": [[8.633, 10.456, -15.668], [8.635, 0.004, -15.64], [4.269, 10.476, -15.671], [4.258, 2.588, -15.637], [4.264, 7.85, -15.615], [4.259, 5.223, -15.608], [8.631, 2.611, -15.609], [4.26, 13.092, -15.6], [8.625, 5.229, -15.59], [8.63, 7.852, -15.586], [2.083, 6.538, -14.875], [6.429, 11.776, -14.861], [2.085, 9.173, -14.859], [2.104, 11.784, -14.854], [6.455, 9.172, -14.846], [6.429, 3.904, -14.852], [6.43, 6.532, -14.836], [6.451, 1.284, -14.843], [2.076, 3.914, -14.796], [2.071, 1.277, -14.798], [4.233, 3.874, -13.338], [8.651, 11.772, -13.327], [4.266, 9.219, -13.333], [8.624, 6.542, -13.306], [8.638, 3.888, -13.303], [8.634, 1.338, -13.302], [4.265, 6.578, -13.288], [8.66, 9.23, -13.296], [4.276, 11.687, -13.301], [4.266, 1.327, -13.282], [6.479, 5.198, -12.545], [6.54, 7.864, -12.536], [2.04, 5.225, -12.53], [2.01, 7.815, -12.53], [6.5, 13.049, -12.503], [2.071, 2.616, -12.495], [2.071, 13.048, -12.465], [6.424, 2.562, -12.42], [2.092, 10.518, -12.369], [6.445, 10.489, -12.356], [4.278, 5.232, -11.166], [4.431, 7.922, -11.153], [4.28, 13.081, -10.962], [8.684, 0.18, -10.911], [2.031, 3.944, -10.167], [6.624, 4.116, -10.08], [6.762, 8.941, -10.055], [2.187, 9.065, -10.005], [4.331, 4.297, -8.543], [4.486, 8.793, -8.478], [-0.008, 4.333, -8.46], [0.082, 8.758, -8.395], [5.207, 0.006, -8.355], [7.838, 0.042, -8.32], [4.362, 2.155, -6.969], [4.367, 6.537, -7.014], [4.381, 10.966, -6.956], [-0.006, 2.163, -6.934], [0.011, 6.535, -6.954], [0.0, 10.987, -6.956], [6.555, 10.925, -5.408], [6.555, 2.185, -5.408], [6.555, 6.555, -5.408], [2.185, 10.925, -5.408], [2.185, 2.185, -5.408], [2.185, 6.555, -5.408], [6.555, 0.0, -3.863], [6.555, 4.37, -3.863], [6.555, 8.74, -3.863], [2.185, 0.0, -3.863], [2.185, 4.37, -3.863], [2.185, 8.74, -3.863], [0.0, 8.74, -2.318], [0.0, 13.11, -2.318], [0.0, 4.37, -2.318], [4.37, 8.74, -2.318], [4.37, 13.11, -2.318], [4.37, 4.37, -2.318], [0.0, 10.925, -0.772], [0.0, 2.185, -0.772], [0.0, 6.555, -0.772], [4.37, 10.925, -0.772], [4.37, 2.185, -0.772], [4.37, 6.555, -0.772], [2.185, 6.555, 0.772], [2.185, 10.925, 0.772], [2.185, 2.185, 0.772], [6.555, 6.555, 0.772], [6.555, 10.925, 0.772], [6.555, 2.185, 0.772], [2.185, 8.74, 2.318], [2.185, 0.0, 2.318], [2.185, 4.37, 2.318], [6.555, 8.74, 2.318], [6.555, 0.0, 2.318], [6.555, 4.37, 2.318], [4.37, 4.37, 3.863], [4.37, 8.74, 3.863], [4.37, 13.11, 3.863], [0.0, 4.37, 3.863], [0.0, 8.74, 3.863], [0.0, 13.11, 3.863], [4.37, 6.555, 5.408], [4.37, 10.925, 5.408], [4.37, 2.185, 5.408], [0.0, 6.555, 5.408], [0.0, 10.925, 5.408], [0.0, 2.185, 5.408], [6.566, 2.22, 6.957], [6.552, 6.575, 6.836], [6.537, 10.982, 7.002], [2.168, 2.132, 6.938], [2.19, 6.344, 6.932], [2.208, 10.933, 7.026], [6.311, 4.489, 8.425], [6.568, 8.647, 8.451], [2.256, 8.535, 8.429], [6.59, 0.127, 8.551], [2.084, 0.087, 8.595], [2.31, 4.201, 8.681], [0.014, 5.73, 9.724], [8.738, 11.293, 9.898], [4.383, 10.793, 9.929], [4.349, 0.554, 10.02], [0.051, 8.42, 9.994], [4.406, 7.941, 10.01], [4.367, 5.171, 10.097], [6.417, 2.758, 11.321], [6.601, 0.197, 11.348], [6.655, 5.323, 11.339], [2.216, 0.189, 11.388], [6.61, 8.057, 11.375], [2.18, 5.388, 11.41], [2.21, 8.079, 11.394], [2.2, 2.8, 11.458], [2.185, 10.693, 11.519], [6.606, 10.703, 11.519], [4.416, 6.691, 12.152], [0.113, 1.437, 12.223], [4.408, 9.356, 12.227], [0.038, 6.762, 12.226], [4.406, 12.037, 12.265], [0.032, 9.391, 12.284], [4.311, 1.502, 12.324], [0.1, 4.153, 12.309], [4.336, 4.09, 12.332], [0.037, 12.044, 12.344], [6.597, 6.722, 13.666], [2.227, 6.745, 13.686], [6.595, 12.012, 13.756], [2.222, 12.0, 13.769], [6.58, 9.352, 13.753], [2.238, 9.356, 13.758], [2.233, 1.5, 13.803], [2.25, 4.113, 13.8], [6.587, 1.494, 13.807], [6.582, 4.122, 13.816], [0.037, 8.058, 14.545], [4.414, 8.034, 14.545], [4.401, 5.439, 14.567], [4.412, 10.677, 14.56], [0.036, 10.681, 14.592], [4.4, 0.191, 14.614], [0.045, 5.471, 14.585], [4.411, 2.804, 14.621], [0.03, 2.806, 14.613], [0.038, 0.184, 14.639], [6.596, 8.052, 16.111], [2.225, 8.053, 16.118], [6.59, 10.674, 16.13], [2.229, 10.673, 16.133], [6.589, 0.191, 16.153], [2.224, 0.189, 16.165], [6.595, 2.806, 16.145], [2.218, 2.807, 16.144], [6.593, 5.433, 16.113], [2.227, 5.438, 16.131], [0.04, 9.362, 16.931], [4.411, 9.355, 16.908], [0.038, 11.989, 16.934], [4.41, 11.979, 16.94], [0.04, 1.507, 16.95], [4.409, 1.497, 16.956], [0.041, 4.121, 16.908], [4.409, 4.123, 16.928], [0.04, 6.743, 16.921], [4.412, 6.754, 16.924], [6.598, 9.356, 18.478], [2.225, 9.363, 18.476], [6.6, 11.991, 18.487], [2.219, 11.984, 18.492], [6.592, 1.501, 18.511], [2.228, 1.499, 18.498], [6.597, 4.135, 18.48], [2.227, 4.123, 18.465], [6.599, 6.752, 18.478], [2.227, 6.748, 18.476], [0.037, 10.671, 19.286], [4.413, 10.672, 19.271], [0.036, 0.187, 19.308], [4.412, 0.175, 19.304], [0.042, 2.824, 19.302], [4.413, 2.827, 19.302], [0.039, 5.432, 19.27], [4.418, 5.435, 19.254], [0.045, 8.05, 19.298], [4.41, 8.052, 19.315]]}, "structure_relaxed_in_r2scan": {"lattice_angstrom": [[8.74, 0.0, 0.0], [0.0, 13.11, 0.0], [-2.042, -5.026, 36.447]], "species": ["Ru", "Ru", "Ru", "Ru", "Ru", "Ru", "Ru", "Ru", "Ru", "Ru", "Ru", "Ru", "Ru", "Ru", "Ru", "Ru", "Ru", "Ru", "Ru", "Ru", "Ru", "Al", "Ru", "Ru", "Ru", "Ru", "Ru", "Ru", "Ru", "Ru", "Ru", "Ru", "Ru", "Al", "Ru", "Ru", "Ru", "Al", "Al", "Al", "Al", "Al", "Sb", "Sb", "Sb", "Sb", "Sb", "Sb", "Al", "Al", "Al", "Al", "Al", "Al", "Sb", "Sb", "Sb", "Sb", "Sb", "Sb", "Al", "Al", "Al", "Al", "Al", "Al", "Sb", "Sb", "Sb", "Sb", "Sb", "Sb", "Al", "Al", "Al", "Al", "Al", "Al", "Sb", "Sb", "Sb", "Sb", "Sb", "Sb", "Al", "Al", "Al", "Al", "Al", "Al", "Sb", "Sb", "Sb", "Sb", "Sb", "Sb", "Al", "Al", "Al", "Al", "Al", "Al", "Sb", "Sb", "Sb", "Sb", "Sb", "Sb", "Al", "Al", "Al", "Al", "Al", "Al", "Sb", "Sb", "Sb", "Sb", "Sb", "Sb", "Sb", "Sb", "Sb", "Al", "Al", "Al", "Al", "Sb", "Ru", "Ru", "Ru", "Ru", "Ru", "Ru", "Ru", "Ru", "Ru", "Ru", "Al", "Ru", "Ru", "Ru", "Ru", "Ru", "Al", "Ru", "Ru", "Ru", "Ru", "Ru", "Ru", "Ru", "Ru", "Ru", "Ru", "Ru", "Ru", "Ru", "Ru", "Ru", "Ru", "Ru", "Ru", "Ru", "Ru", "Ru", "Ru", "Ru", "Ru", "Ru", "Ru", "Ru", "Ru", "Ru", "Ru", "Ru", "Ru", "Ru", "Ru", "Ru", "Ru", "Ru", "Ru", "Ru", "Ru", "Ru", "Ru", "Ru", "Ru", "Ru", "Ru", "Ru", "Ru", "Ru", "Ru", "Ru", "Ru", "Ru", "Ru", "Ru", "Ru", "Ru", "Ru", "Ru", "Ru", "Ru", "Ru"], "cartesian_positions_angstrom": [[8.644, 10.454, -15.659], [8.636, 0.002, -15.652], [4.271, 10.459, -15.681], [4.242, 2.591, -15.632], [4.285, 7.839, -15.597], [4.264, 5.218, -15.582], [8.645, 2.608, -15.613], [4.278, 13.103, -15.604], [8.636, 5.231, -15.575], [8.626, 7.84, -15.544], [2.094, 6.531, -14.861], [6.412, 11.774, -14.876], [2.09, 9.164, -14.878], [2.144, 11.779, -14.878], [6.463, 9.167, -14.845], [6.445, 3.902, -14.848], [6.424, 6.533, -14.799], [6.444, 1.286, -14.852], [2.066, 3.898, -14.79], [2.084, 1.266, -14.766], [4.214, 3.847, -13.318], [8.658, 11.783, -13.37], [4.263, 9.246, -13.341], [8.603, 6.524, -13.261], [8.642, 3.873, -13.278], [8.635, 1.333, -13.319], [4.265, 6.589, -13.275], [8.656, 9.216, -13.278], [4.286, 11.676, -13.3], [4.26, 1.32, -13.278], [6.449, 5.185, -12.511], [6.532, 7.848, -12.507], [2.042, 5.199, -12.524], [2.014, 7.8, -12.54], [6.504, 13.035, -12.522], [2.033, 2.617, -12.458], [2.084, 13.023, -12.498], [6.431, 2.552, -12.463], [2.062, 10.494, -12.414], [6.483, 10.479, -12.378], [4.26, 5.227, -11.176], [4.406, 8.009, -11.178], [4.27, 13.059, -10.975], [8.71, 0.225, -10.927], [2.034, 3.952, -10.135], [6.604, 4.021, -10.075], [6.75, 9.008, -10.036], [2.215, 9.15, -9.961], [4.338, 4.28, -8.538], [4.504, 8.822, -8.45], [-0.027, 4.366, -8.475], [0.085, 8.72, -8.403], [5.229, -0.001, -8.384], [7.855, 0.049, -8.342], [4.364, 2.135, -6.965], [4.367, 6.536, -7.012], [4.385, 10.992, -6.94], [-0.009, 2.178, -6.941], [0.01, 6.53, -6.937], [-0.003, 10.975, -6.97], [6.555, 10.925, -5.408], [6.555, 2.185, -5.408], [6.555, 6.555, -5.408], [2.185, 10.925, -5.408], [2.185, 2.185, -5.408], [2.185, 6.555, -5.408], [6.555, 0.0, -3.863], [6.555, 4.37, -3.863], [6.555, 8.74, -3.863], [2.185, 0.0, -3.863], [2.185, 4.37, -3.863], [2.185, 8.74, -3.863], [0.0, 8.74, -2.318], [0.0, 13.11, -2.318], [0.0, 4.37, -2.318], [4.37, 8.74, -2.318], [4.37, 13.11, -2.318], [4.37, 4.37, -2.318], [0.0, 10.925, -0.772], [0.0, 2.185, -0.772], [0.0, 6.555, -0.772], [4.37, 10.925, -0.772], [4.37, 2.185, -0.772], [4.37, 6.555, -0.772], [2.185, 6.555, 0.772], [2.185, 10.925, 0.772], [2.185, 2.185, 0.772], [6.555, 6.555, 0.772], [6.555, 10.925, 0.772], [6.555, 2.185, 0.772], [2.185, 8.74, 2.318], [2.185, 0.0, 2.318], [2.185, 4.37, 2.318], [6.555, 8.74, 2.318], [6.555, 0.0, 2.318], [6.555, 4.37, 2.318], [4.37, 4.37, 3.863], [4.37, 8.74, 3.863], [4.37, 13.11, 3.863], [0.0, 4.37, 3.863], [0.0, 8.74, 3.863], [0.0, 13.11, 3.863], [4.37, 6.555, 5.408], [4.37, 10.925, 5.408], [4.37, 2.185, 5.408], [0.0, 6.555, 5.408], [0.0, 10.925, 5.408], [0.0, 2.185, 5.408], [6.558, 2.204, 6.974], [6.556, 6.556, 6.849], [6.54, 10.978, 7.026], [2.18, 2.11, 6.935], [2.19, 6.309, 6.963], [2.208, 10.929, 7.05], [6.259, 4.468, 8.417], [6.576, 8.628, 8.463], [2.258, 8.52, 8.445], [6.642, 0.12, 8.586], [2.044, 0.092, 8.613], [2.298, 4.144, 8.723], [0.033, 5.696, 9.727], [8.769, 11.203, 9.913], [4.363, 10.835, 9.913], [4.349, 0.587, 10.017], [0.049, 8.363, 9.992], [4.413, 7.97, 10.03], [4.369, 5.204, 10.109], [6.439, 2.766, 11.374], [6.584, 0.205, 11.344], [6.67, 5.314, 11.31], [2.222, 0.196, 11.363], [6.612, 8.059, 11.369], [2.198, 5.42, 11.405], [2.214, 8.083, 11.37], [2.187, 2.81, 11.452], [2.191, 10.694, 11.501], [6.603, 10.714, 11.495], [4.422, 6.708, 12.195], [0.116, 1.431, 12.247], [4.407, 9.381, 12.237], [0.042, 6.777, 12.223], [4.411, 12.029, 12.263], [0.032, 9.409, 12.275], [4.275, 1.517, 12.308], [0.107, 4.182, 12.341], [4.303, 4.099, 12.334], [0.039, 12.05, 12.33], [6.593, 6.716, 13.658], [2.241, 6.739, 13.678], [6.582, 12.023, 13.745], [2.238, 12.009, 13.753], [6.587, 9.37, 13.732], [2.237, 9.372, 13.744], [2.238, 1.518, 13.812], [2.244, 4.118, 13.821], [6.564, 1.506, 13.814], [6.561, 4.128, 13.831], [0.035, 8.058, 14.535], [4.416, 8.052, 14.528], [4.398, 5.45, 14.56], [4.412, 10.679, 14.553], [0.038, 10.692, 14.578], [4.395, 0.196, 14.605], [0.045, 5.489, 14.592], [4.444, 2.812, 14.62], [0.05, 2.808, 14.612], [0.041, 0.178, 14.635], [6.591, 8.058, 16.09], [2.228, 8.062, 16.096], [6.586, 10.682, 16.124], [2.23, 10.68, 16.136], [6.59, 0.196, 16.142], [2.222, 0.191, 16.157], [6.608, 2.817, 16.139], [2.218, 2.818, 16.15], [6.593, 5.442, 16.113], [2.231, 5.446, 16.134], [0.038, 9.372, 16.919], [4.411, 9.364, 16.915], [0.034, 11.997, 16.942], [4.409, 11.992, 16.944], [0.044, 1.514, 16.937], [4.415, 1.5, 16.943], [0.045, 4.127, 16.907], [4.413, 4.126, 16.935], [0.039, 6.757, 16.911], [4.409, 6.757, 16.917], [6.601, 9.37, 18.461], [2.216, 9.37, 18.45], [6.6, 11.99, 18.477], [2.222, 11.988, 18.476], [6.588, 1.501, 18.508], [2.232, 1.5, 18.486], [6.6, 4.13, 18.48], [2.226, 4.126, 18.461], [6.597, 6.758, 18.464], [2.223, 6.753, 18.465], [0.041, 10.676, 19.274], [4.41, 10.676, 19.266], [0.043, 0.194, 19.304], [4.405, 0.183, 19.307], [0.038, 2.823, 19.299], [4.411, 2.822, 19.302], [0.034, 5.437, 19.255], [4.42, 5.446, 19.244], [0.041, 8.059, 19.284], [4.407, 8.061, 19.296]]}}, {"contact_face": "(10-10)", "contact_strains_percent": [2.2, -2.7], "area_angstrom2": 114.6, "formula": "Al51Ru117Sb48", "electron_barrier_eV": 0.89, "hole_barrier_eV": 0.68, "interface_energy_J_per_m2": 1.21, "rough_electron_barriers_at_the_semiconductors_upper_and_lower_faces_from_the_field_in_its_middle_eV": [1.01, 0.77], "k_mesh": [4, 2, 1], "largest_force_eV_per_angstrom": 0.047, "relaxation_settled": true, "thickest_mixed_layer_angstrom": 2.3, "contact_atoms": 117, "contact_atoms_over_3.6_angstrom_from_the_semiconductors": 67, "structure_from_the_learned_potential": {"lattice_angstrom": [[-8.74, 0.0, 0.0], [-4.37, -13.11, 0.0], [-2.578, -6.072, 37.797]], "species": ["Ru", "Ru", "Ru", "Ru", "Ru", "Ru", "Ru", "Ru", "Ru", "Ru", "Ru", "Ru", "Ru", "Ru", "Ru", "Ru", "Ru", "Ru", "Ru", "Ru", "Ru", "Ru", "Ru", "Ru", "Ru", "Ru", "Ru", "Ru", "Ru", "Al", "Ru", "Ru", "Ru", "Ru", "Ru", "Ru", "Ru", "Ru", "Ru", "Ru", "Al", "Al", "Al", "Al", "Al", "Ru", "Sb", "Sb", "Sb", "Sb", "Sb", "Sb", "Al", "Al", "Al", "Al", "Al", "Al", "Sb", "Sb", "Sb", "Sb", "Sb", "Sb", "Al", "Al", "Al", "Al", "Al", "Al", "Sb", "Sb", "Sb", "Sb", "Sb", "Sb", "Al", "Al", "Al", "Al", "Al", "Al", "Sb", "Sb", "Sb", "Sb", "Sb", "Sb", "Al", "Al", "Al", "Al", "Al", "Al", "Sb", "Sb", "Sb", "Sb", "Sb", "Sb", "Al", "Al", "Al", "Al", "Al", "Al", "Sb", "Sb", "Sb", "Sb", "Sb", "Sb", "Al", "Al", "Al", "Al", "Al", "Al", "Sb", "Sb", "Sb", "Sb", "Sb", "Sb", "Al", "Al", "Sb", "Al", "Sb", "Al", "Sb", "Sb", "Al", "Sb", "Al", "Al", "Sb", "Ru", "Ru", "Ru", "Ru", "Ru", "Ru", "Ru", "Al", "Al", "Ru", "Ru", "Ru", "Ru", "Ru", "Ru", "Ru", "Ru", "Ru", "Ru", "Ru", "Ru", "Ru", "Ru", "Ru", "Ru", "Ru", "Ru", "Ru", "Ru", "Ru", "Ru", "Ru", "Ru", "Ru", "Ru", "Ru", "Ru", "Ru", "Ru", "Ru", "Ru", "Ru", "Ru", "Ru", "Ru", "Ru", "Ru", "Ru", "Ru", "Ru", "Ru", "Ru", "Ru", "Ru", "Ru", "Ru", "Ru", "Ru", "Ru", "Ru", "Ru", "Ru", "Ru", "Ru", "Ru", "Ru", "Ru", "Ru", "Ru", "Ru", "Ru", "Ru", "Ru", "Ru", "Ru", "Ru", "Ru", "Ru", "Ru"], "cartesian_positions_angstrom": [[-3.7, -8.18, -15.59], [-7.616, -9.514, -15.603], [-4.56, -5.574, -15.62], [-5.44, -2.942, -15.617], [-11.566, -10.852, -15.58], [-1.472, -1.61, -15.6], [-6.732, -12.148, -15.607], [-9.347, -4.29, -15.597], [-6.305, -0.321, -15.602], [-8.498, -6.902, -15.575], [-3.006, -3.593, -14.893], [-9.144, -11.488, -14.866], [-3.898, -0.996, -14.854], [-6.953, -4.918, -14.829], [-7.805, -2.301, -14.833], [-2.151, -6.251, -14.817], [-6.095, -7.562, -14.799], [-10.082, -8.881, -14.77], [-5.205, -10.164, -14.756], [-4.328, -12.783, -14.722], [-4.936, -4.252, -13.403], [-1.017, -2.976, -13.394], [-7.203, -10.905, -13.371], [-8.113, -8.234, -13.342], [-4.132, -6.855, -13.323], [-5.831, -1.575, -13.327], [-2.026, -0.318, -13.304], [-8.905, -5.602, -13.285], [-11.009, -12.173, -13.263], [-3.305, -9.492, -13.114], [-2.521, -4.887, -12.552], [-6.504, -6.227, -12.502], [-8.311, -1.026, -12.452], [-4.804, -11.541, -12.436], [-3.4, -2.39, -12.447], [-5.783, -8.872, -12.421], [-7.29, -3.611, -12.389], [-9.562, -10.236, -12.389], [-10.475, -7.548, -12.277], [-4.442, 0.01, -11.388], [-8.224, -7.502, -11.008], [-9.47, -3.406, -11.026], [-7.431, -11.1, -10.978], [-4.296, -7.436, -10.954], [-5.45, -2.338, -10.956], [-4.681, -4.758, -10.915], [-11.375, -12.587, -10.681], [-1.814, -0.721, -10.684], [-10.624, -9.216, -10.153], [-7.13, -5.076, -10.128], [-2.291, -5.603, -10.038], [-6.302, -9.118, -9.729], [-4.429, 0.033, -8.946], [-4.42, -13.06, -8.612], [-4.515, -4.326, -8.535], [-9.072, -4.327, -8.439], [-4.044, -8.685, -8.373], [-8.653, -8.698, -8.349], [-8.759, -6.498, -6.876], [-8.733, -2.12, -6.985], [-4.366, -6.477, -6.891], [-4.383, -2.073, -7.079], [-8.734, -11.03, -7.026], [-4.352, -10.932, -6.944], [-6.555, -10.925, -5.408], [-6.555, -6.555, -5.408], [-10.925, -10.925, -5.408], [-2.185, -6.555, -5.408], [-2.185, -2.185, -5.408], [-6.555, -2.185, -5.408], [-6.555, -8.74, -3.863], [-6.555, -4.37, -3.863], [-10.925, -8.74, -3.863], [-2.185, -4.37, -3.863], [-6.555, -13.11, -3.863], [-10.925, -13.11, -3.863], [0.0, 0.0, -2.318], [-4.37, -8.74, -2.318], [-4.37, 0.0, -2.318], [-8.74, -8.74, -2.318], [-8.74, -4.37, -2.318], [-4.37, -4.37, -2.318], [-4.37, -10.925, -0.772], [-4.37, -6.555, -0.772], [-8.74, -10.925, -0.772], [-8.74, -6.555, -0.772], [-8.74, -2.185, -0.772], [-4.37, -2.185, -0.772], [-6.555, -2.185, 0.772], [-10.925, -10.925, 0.772], [-2.185, -2.185, 0.772], [-6.555, -10.925, 0.772], [-6.555, -6.555, 0.772], [-10.925, -6.555, 0.772], [-10.925, -13.11, 2.318], [-10.925, -8.74, 2.318], [-6.555, -13.11, 2.318], [-6.555, -8.74, 2.318], [-6.555, -4.37, 2.318], [-2.185, -4.37, 2.318], [-4.37, -4.37, 3.863], [-4.37, 0.0, 3.863], [-8.74, -4.37, 3.863], [0.0, 0.0, 3.863], [-4.37, -8.74, 3.863], [-8.74, -8.74, 3.863], [-4.37, -2.185, 5.408], [-8.74, -10.925, 5.408], [-8.74, -2.185, 5.408], [-4.37, -10.925, 5.408], [-4.37, -6.555, 5.408], [-8.74, -6.555, 5.408], [-2.155, -6.503, 6.987], [-2.177, -2.35, 6.927], [-6.591, -6.521, 7.002], [-6.591, -2.158, 6.997], [-10.9, -10.979, 6.983], [-6.566, -10.833, 6.913], [-2.222, -0.03, 8.184], [-10.48, -13.122, 8.498], [-7.351, -4.369, 8.517], [-10.768, -8.701, 8.501], [-1.625, -4.407, 8.603], [-6.366, -8.708, 8.543], [-8.568, -0.031, 9.263], [-8.531, -8.532, 10.113], [-4.492, -6.327, 10.392], [-7.117, -13.024, 10.748], [-4.215, -2.103, 11.111], [-11.392, -8.66, 11.065], [-8.754, -1.997, 11.102], [-9.262, -11.036, 11.113], [-6.825, -4.663, 11.165], [-4.843, -11.28, 11.147], [-2.703, -4.4, 11.274], [-5.968, -8.648, 11.311], [-8.925, -6.43, 12.188], [-8.052, -9.058, 12.638], [-4.909, -5.117, 12.719], [-7.12, -11.624, 12.727], [-4.112, -7.688, 12.737], [-1.942, -1.215, 12.735], [-11.883, -10.312, 12.82], [-9.69, -3.761, 12.825], [-11.093, -12.922, 12.97], [-5.931, -2.559, 13.061], [-4.358, -0.545, 13.57], [-6.537, -7.05, 13.57], [-10.393, -8.309, 13.579], [-2.477, -5.779, 13.592], [-3.428, -3.149, 13.609], [-7.362, -4.516, 13.627], [-8.2, -1.754, 13.643], [-5.612, -9.685, 13.631], [-4.726, -12.33, 13.64], [-9.533, -11.036, 13.691], [-4.512, -6.391, 15.099], [-6.713, -12.969, 15.111], [-3.621, -9.043, 15.128], [-1.453, -2.5, 15.159], [-7.576, -10.332, 15.161], [-8.448, -7.732, 15.165], [-9.318, -5.107, 15.201], [-5.388, -3.819, 15.223], [-11.51, -11.657, 15.246], [-6.269, -1.156, 15.267], [-6.018, -8.367, 15.871], [-3.848, -1.825, 15.897], [-10.852, -7.074, 15.902], [-9.088, -12.323, 15.922], [-2.987, -4.465, 15.905], [-6.92, -5.785, 15.919], [-7.786, -3.138, 15.919], [-5.183, -11.014, 15.917], [-9.98, -9.681, 15.923], [-8.69, -0.514, 15.939], [-8.883, -6.423, 17.498], [-4.944, -5.111, 17.498], [-9.754, -3.797, 17.472], [-8.006, -9.012, 17.462], [-4.078, -7.717, 17.485], [-11.07, -12.965, 17.514], [-7.136, -11.662, 17.494], [-11.95, -10.342, 17.501], [-5.819, -2.482, 17.506], [-1.904, -1.171, 17.496], [-10.419, -8.376, 18.28], [-6.476, -7.066, 18.273], [-2.54, -5.757, 18.283], [-9.534, -10.989, 18.274], [-5.61, -9.682, 18.266], [-8.232, -1.832, 18.287], [-4.294, -0.516, 18.295], [-4.74, -12.315, 18.285], [-7.357, -4.45, 18.28], [-3.415, -3.143, 18.283], [-8.445, -7.726, 19.835], [-4.502, -6.412, 19.832], [-9.324, -5.086, 19.867], [-7.568, -10.338, 19.839], [-3.643, -9.031, 19.848], [-6.263, -1.176, 19.867], [-6.696, -12.987, 19.857], [-11.505, -11.66, 19.843], [-5.391, -3.792, 19.85], [-1.453, -2.484, 19.86], [-9.975, -9.692, 20.617], [-6.041, -8.354, 20.629], [-10.845, -7.064, 20.622], [-9.107, -12.312, 20.627], [-5.159, -11.01, 20.619], [-7.798, -3.136, 20.658], [-3.858, -1.838, 20.63], [-8.663, -0.522, 20.635], [-6.91, -5.768, 20.618], [-2.984, -4.446, 20.626]]}, "structure_relaxed_in_r2scan": {"lattice_angstrom": [[-8.74, 0.0, 0.0], [-4.37, -13.11, 0.0], [-2.602, -6.062, 37.818]], "species": ["Ru", "Ru", "Ru", "Ru", "Ru", "Ru", "Ru", "Ru", "Ru", "Ru", "Ru", "Ru", "Ru", "Ru", "Ru", "Ru", "Ru", "Ru", "Ru", "Ru", "Ru", "Ru", "Ru", "Ru", "Ru", "Ru", "Ru", "Ru", "Ru", "Al", "Ru", "Ru", "Ru", "Ru", "Ru", "Ru", "Ru", "Ru", "Ru", "Ru", "Al", "Al", "Al", "Al", "Al", "Ru", "Sb", "Sb", "Sb", "Sb", "Sb", "Sb", "Al", "Al", "Al", "Al", "Al", "Al", "Sb", "Sb", "Sb", "Sb", "Sb", "Sb", "Al", "Al", "Al", "Al", "Al", "Al", "Sb", "Sb", "Sb", "Sb", "Sb", "Sb", "Al", "Al", "Al", "Al", "Al", "Al", "Sb", "Sb", "Sb", "Sb", "Sb", "Sb", "Al", "Al", "Al", "Al", "Al", "Al", "Sb", "Sb", "Sb", "Sb", "Sb", "Sb", "Al", "Al", "Al", "Al", "Al", "Al", "Sb", "Sb", "Sb", "Sb", "Sb", "Sb", "Al", "Al", "Al", "Al", "Al", "Al", "Sb", "Sb", "Sb", "Sb", "Sb", "Sb", "Al", "Al", "Sb", "Al", "Sb", "Al", "Sb", "Sb", "Al", "Sb", "Al", "Al", "Sb", "Ru", "Ru", "Ru", "Ru", "Ru", "Ru", "Ru", "Al", "Al", "Ru", "Ru", "Ru", "Ru", "Ru", "Ru", "Ru", "Ru", "Ru", "Ru", "Ru", "Ru", "Ru", "Ru", "Ru", "Ru", "Ru", "Ru", "Ru", "Ru", "Ru", "Ru", "Ru", "Ru", "Ru", "Ru", "Ru", "Ru", "Ru", "Ru", "Ru", "Ru", "Ru", "Ru", "Ru", "Ru", "Ru", "Ru", "Ru", "Ru", "Ru", "Ru", "Ru", "Ru", "Ru", "Ru", "Ru", "Ru", "Ru", "Ru", "Ru", "Ru", "Ru", "Ru", "Ru", "Ru", "Ru", "Ru", "Ru", "Ru", "Ru", "Ru", "Ru", "Ru", "Ru", "Ru", "Ru", "Ru", "Ru", "Ru"], "cartesian_positions_angstrom": [[-3.676, -8.204, -15.637], [-7.599, -9.525, -15.622], [-4.529, -5.586, -15.63], [-5.418, -2.958, -15.608], [-11.564, -10.872, -15.579], [-1.45, -1.645, -15.597], [-6.727, -12.155, -15.608], [-9.326, -4.313, -15.61], [-6.289, -0.359, -15.604], [-8.467, -6.898, -15.587], [-2.994, -3.612, -14.881], [-9.132, -11.506, -14.878], [-3.87, -1.005, -14.865], [-6.936, -4.942, -14.818], [-7.796, -2.324, -14.806], [-2.129, -6.275, -14.839], [-6.087, -7.568, -14.83], [-10.018, -8.893, -14.8], [-5.215, -10.178, -14.768], [-4.337, -12.812, -14.711], [-4.919, -4.298, -13.397], [-1.03, -3.008, -13.418], [-7.164, -10.913, -13.358], [-8.063, -8.266, -13.356], [-4.103, -6.908, -13.418], [-5.837, -1.573, -13.357], [-2.039, -0.315, -13.266], [-8.902, -5.605, -13.305], [-10.995, -12.216, -13.274], [-3.281, -9.526, -13.189], [-2.55, -4.926, -12.504], [-6.463, -6.242, -12.482], [-8.336, -1.055, -12.43], [-4.779, -11.545, -12.443], [-3.422, -2.436, -12.413], [-5.713, -8.859, -12.446], [-7.268, -3.653, -12.378], [-9.563, -10.245, -12.427], [-10.448, -7.594, -12.378], [-4.53, -0.038, -11.362], [-8.245, -7.53, -11.052], [-9.504, -3.398, -11.052], [-7.538, -11.164, -10.984], [-4.268, -7.323, -11.048], [-5.545, -2.298, -10.97], [-4.725, -4.66, -10.894], [-11.491, -12.622, -10.655], [-1.881, -0.803, -10.66], [-10.609, -9.146, -10.188], [-7.155, -5.096, -10.128], [-2.337, -5.52, -9.964], [-6.269, -9.216, -9.811], [-4.467, 0.06, -8.948], [-4.49, -13.051, -8.613], [-4.513, -4.257, -8.518], [-9.089, -4.317, -8.418], [-4.06, -8.684, -8.407], [-8.621, -8.694, -8.403], [-8.758, -6.503, -6.887], [-8.732, -2.097, -6.982], [-4.368, -6.467, -6.915], [-4.386, -2.029, -7.05], [-8.736, -11.004, -7.029], [-4.354, -10.925, -6.949], [-6.555, -10.925, -5.408], [-6.555, -6.555, -5.408], [-10.925, -10.925, -5.408], [-2.185, -6.555, -5.408], [-2.185, -2.185, -5.408], [-6.555, -2.185, -5.408], [-6.555, -8.74, -3.863], [-6.555, -4.37, -3.863], [-10.925, -8.74, -3.863], [-2.185, -4.37, -3.863], [-6.555, -13.11, -3.863], [-10.925, -13.11, -3.863], [0.0, 0.0, -2.318], [-4.37, -8.74, -2.318], [-4.37, 0.0, -2.318], [-8.74, -8.74, -2.318], [-8.74, -4.37, -2.318], [-4.37, -4.37, -2.318], [-4.37, -10.925, -0.772], [-4.37, -6.555, -0.772], [-8.74, -10.925, -0.772], [-8.74, -6.555, -0.772], [-8.74, -2.185, -0.772], [-4.37, -2.185, -0.772], [-6.555, -2.185, 0.772], [-10.925, -10.925, 0.772], [-2.185, -2.185, 0.772], [-6.555, -10.925, 0.772], [-6.555, -6.555, 0.772], [-10.925, -6.555, 0.772], [-10.925, -13.11, 2.318], [-10.925, -8.74, 2.318], [-6.555, -13.11, 2.318], [-6.555, -8.74, 2.318], [-6.555, -4.37, 2.318], [-2.185, -4.37, 2.318], [-4.37, -4.37, 3.863], [-4.37, 0.0, 3.863], [-8.74, -4.37, 3.863], [0.0, 0.0, 3.863], [-4.37, -8.74, 3.863], [-8.74, -8.74, 3.863], [-4.37, -2.185, 5.408], [-8.74, -10.925, 5.408], [-8.74, -2.185, 5.408], [-4.37, -10.925, 5.408], [-4.37, -6.555, 5.408], [-8.74, -6.555, 5.408], [-2.151, -6.493, 6.99], [-2.175, -2.36, 6.918], [-6.583, -6.537, 7.002], [-6.591, -2.14, 6.998], [-10.897, -10.971, 6.995], [-6.565, -10.831, 6.91], [-2.23, -0.034, 8.174], [-10.486, -13.11, 8.518], [-7.31, -4.373, 8.51], [-10.754, -8.684, 8.514], [-1.567, -4.394, 8.605], [-6.322, -8.725, 8.544], [-8.584, -0.017, 9.27], [-8.489, -8.525, 10.114], [-4.484, -6.328, 10.416], [-7.186, -13.02, 10.722], [-4.144, -2.168, 11.133], [-11.32, -8.6, 11.098], [-8.754, -1.996, 11.112], [-9.322, -10.984, 11.129], [-6.82, -4.661, 11.187], [-4.897, -11.295, 11.19], [-2.671, -4.481, 11.273], [-5.96, -8.642, 11.329], [-8.887, -6.457, 12.176], [-8.036, -9.077, 12.621], [-4.901, -5.149, 12.762], [-7.149, -11.666, 12.724], [-4.116, -7.693, 12.759], [-1.945, -1.21, 12.749], [-11.868, -10.299, 12.783], [-9.695, -3.755, 12.836], [-11.101, -12.916, 13.034], [-5.95, -2.548, 13.087], [-4.335, -0.556, 13.584], [-6.529, -7.052, 13.587], [-10.392, -8.316, 13.605], [-2.474, -5.8, 13.599], [-3.422, -3.148, 13.616], [-7.366, -4.526, 13.635], [-8.226, -1.746, 13.642], [-5.614, -9.707, 13.635], [-4.766, -12.315, 13.658], [-9.522, -11.023, 13.709], [-4.508, -6.412, 15.112], [-6.72, -12.978, 15.124], [-3.628, -9.039, 15.116], [-1.459, -2.497, 15.154], [-7.587, -10.338, 15.166], [-8.449, -7.726, 15.191], [-9.322, -5.108, 15.221], [-5.394, -3.827, 15.231], [-11.516, -11.654, 15.252], [-6.272, -1.167, 15.286], [-6.011, -8.376, 15.877], [-3.844, -1.824, 15.904], [-10.846, -7.087, 15.914], [-9.096, -12.327, 15.933], [-2.994, -4.479, 15.907], [-6.921, -5.788, 15.93], [-7.796, -3.139, 15.927], [-5.202, -11.007, 15.924], [-9.982, -9.688, 15.935], [-8.699, -0.528, 15.944], [-8.881, -6.426, 17.512], [-4.955, -5.116, 17.506], [-9.76, -3.807, 17.481], [-8.007, -9.022, 17.474], [-4.071, -7.731, 17.493], [-11.079, -12.97, 17.52], [-7.145, -11.663, 17.505], [-11.955, -10.345, 17.507], [-5.827, -2.487, 17.517], [-1.907, -1.177, 17.511], [-10.418, -8.386, 18.289], [-6.473, -7.079, 18.276], [-2.548, -5.768, 18.292], [-9.54, -10.996, 18.286], [-5.612, -9.693, 18.272], [-8.243, -1.84, 18.29], [-4.3, -0.517, 18.296], [-4.747, -12.323, 18.286], [-7.365, -4.454, 18.291], [-3.419, -3.149, 18.28], [-8.45, -7.733, 19.848], [-4.507, -6.422, 19.847], [-9.334, -5.099, 19.883], [-7.573, -10.342, 19.852], [-3.643, -9.035, 19.861], [-6.27, -1.187, 19.874], [-6.701, -12.99, 19.858], [-11.506, -11.664, 19.85], [-5.392, -3.798, 19.862], [-1.464, -2.497, 19.88], [-9.976, -9.694, 20.625], [-6.042, -8.368, 20.639], [-10.848, -7.075, 20.63], [-9.109, -12.317, 20.626], [-5.159, -11.016, 20.615], [-7.809, -3.153, 20.665], [-3.865, -1.837, 20.62], [-8.662, -0.522, 20.634], [-6.917, -5.773, 20.617], [-2.997, -4.463, 20.629]]}}], "notes_on_the_results": {"notes": ["in 1 of its 3 cells the two crystals have mixed, so the interface isn't abrupt: the barrier there is that of the mixed layer found, and not of the contact's own crystal and face, and the interface energy includes the heat of that reaction, as far as this thin cell and short search let it go", "the search could add or remove atoms at the chemical potentials given, as if from a reservoir, and the interface energy includes what that gained; had the two crystals been their only source, with pure elements left over, the same cells would give 1.21 J/m², or less if those elements reacted in turn"]}, "run_times": ["structure search with the learned potential PET-MAD, 4 runs (188 to 231 atoms): 1,152 to 1,356 s each on 16 vCPUs (AMD EPYC).", "r²SCAN relaxation in our DFT code (188 atoms): 238 s on 16 vCPUs (AMD EPYC).", "r²SCAN single point in our DFT code (188 atoms): 734 s on 60 vCPUs (AMD EPYC).", "r²SCAN relaxation in our DFT code, 2 runs (207 to 216 atoms): 175 to 347 s each on 60 vCPUs (AMD EPYC).", "r²SCAN single point in our DFT code, 2 runs (207 to 216 atoms): 190 to 276 s each on 60 vCPUs (AMD EPYC)."]}